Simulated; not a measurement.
{"formula": "BaSrPBr", "space_group": "R3m", "property": "spin–orbit splittings at the band edges", "method": {"name": "r²SCAN with spin–orbit coupling", "program": "dft", "known_error": "In our tests on 11 semiconductors with no atom heavier than tellurium, r²SCAN's split-off energies were typically 5% under the measured ones (in Carrier and Wei, arXiv:cond-mat/0403409), while its gaps are usually too narrow, and its spin splittings have had only one test against measurement (Sakano et al., arXiv:1205.3005)."}, "notes": ["The bands, and so the gap, were made self-consistent with spin–orbit coupling, with no atom moved.", "Coordinates of k are in the reciprocal axes of the conventional cell.", "The remaining notes are on the crystal's structure and ground state.", "The gap in r²SCAN+rVV10 is typically 20 to 30% too narrow, by our tests."], "values": {"r²SCAN_gap_without_the_coupling_eV": 1.66, "r²SCAN_gap_with_the_coupling_eV": 1.63, "valence_top_at": "Γ", "conduction_bottom_at": "zone-boundary point k = (0, 0.5, 1)", "valence_spin_splitting_meV": 0, "valence_spin_splitting_coefficient_α_eV_Å": "under 0.05", "conduction_spin_splitting_meV": 0, "conduction_spin_splitting_coefficient_α_eV_Å": "under 0.05"}, "structure": {"cell": {"a": 4.555, "c": 22.714}, "sites": [["Ba", "3a", 0, 0, 0], ["Sr", "3a", 0, 0, 0.475], ["P", "3a", 0, 0, 0.7417], ["Br", "3a", 0, 0, 0.2324]], "relaxed_in": "r²SCAN+rVV10", "starting_structure": "a calculated one from the Open Quantum Materials Database"}, "ground_state": {"method": "r²SCAN+rVV10", "program": "dft", "energy_above_hull_meV_per_atom": 7, "magnetic_order": "none"}, "notes_on_the_results": {"notes": ["Without the coupling, neither edge is a threefold level that lies clear of the other bands, so no split-off energy is given.", "Spins at the valence edge: the band's two branches lie within 1 meV of each other. Near Γ they have no splitting that is linear in k, or one with a coefficient under 0.05 eV Å.", "Spins at the conduction edge: the band's two branches lie within 1 meV of each other. Near the zone-boundary point k = (0, 0.5, 1) they have no splitting that is linear in k, or one with a coefficient under 0.05 eV Å. The fit gives about 0.035, which is too small to be resolved here."]}, "run_times": {"this_property": ["r²SCAN single point, 2 runs (4 atoms): 8 s (64 k-points) and 10 s (256 k-points) on 4 vCPUs (Intel Xeon).", "r²SCAN single point with band energies, 2 runs (4 atoms, 64 k-points): 8 s (bands at 20 k-points) and 10 s (bands at 50 k-points) on 4 vCPUs (Intel Xeon).", "r²SCAN+SOC single point with band energies (4 atoms, 64 k-points, with a search for the band edges over many further k-points): 16 s on 16 vCPUs (Intel Xeon).", "Together these used 6.7 vCPU-minutes."]}}